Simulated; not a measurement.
{"formula": "LiCa2PuO6", "space_group": "P2_1/c", "property": "relaxed structure and formation energy", "method": {"name": "r²SCAN", "program": "dft", "known_error": "On compounds of Pa to Cm in our tests, with or without rVV10, it missed over 50 measured formation enthalpies by 0.07 to 0.08 eV per atom and 147 volumes by 2.2% on average."}, "notes": ["A learned potential took the relaxation's first steps, and DFT finished it. No distortion of lower symmetry was looked for, except any that an order of spins or orbitals brings, so the crystal may be unstable against one.", "The values with spin–orbit coupling rest on a further run, with no atom moved and the spins started along c. All the others leave it out. With Pa to Cm we haven't tested the coupling's effect on the formation energy against measurement, and it can differ much between functionals and between programs.", "The hull is built from a list of measured and predicted phases of these elements, in the same method. Most of those were relaxed by a learned potential and then loosely by DFT, which in a few left the potential's cell as it was.", "In our tests the cohesive energies of Th to Cm missed by up to 1 eV per atom.", "The density takes Pu's mass number as 244.", "A label such as O1 counts that element's sites, in the structure's order.", "The formation energy is relative to bcc Li, fcc Ca, distorted δ-Pu (not its usual form, antiferromagnetic in r²SCAN, unlike the real metal) and O₂ molecules.", "Our list of phases has no other structure of this formula, so none was compared.", "A partly filled 5f shell has several states in r²SCAN, and a calculation can end in one that is up to 0.1 eV per atom above the lowest, with another gap and another ranking of the magnetic orders.", "The moments on plutonium are the spins alone, without the orbital moment, which opposes the spin and is usually as large or larger. The real moments on plutonium, and their order, may be quite different, or they may vanish.", "Plutonium has no stable isotope, so this crystal is radioactive.", "With spin–orbit coupling a gap in r²SCAN is usually too narrow, so it needn't be nearer the real one than the gap without.", "r²SCAN can choose the wrong magnetic order, or give one to a crystal that really has none."], "caution": "Some of these results are doubtful; see the notes after them.", "values": {"formation_energy_eV_per_atom": -2.818, "energy_above_hull_meV_per_atom": 0, "cohesive_energy_eV_per_atom": 5.42, "band_gap_eV": 1.94, "gap_is_direct": false, "least_direct_gap_eV": 2.14, "density_g_per_cm3": 5.65, "volume_Å3_per_atom": 12.56, "magnetic_order": "ferromagnetic", "kind_of_order_is_decided_in_this_method": false, "net_moment_μB_per_formula_unit": 1.0, "formation_energy_with_spin_orbit_eV_per_atom": -2.886, "band_gap_with_spin_orbit_eV": 1.54, "dimensions_of_bonding": 3, "is_polar": false, "nearest_neighbours_Å": {"Pu–O": 1.98, "Li–O": 2.14, "Ca–O": 2.33}, "neighbours": {"Li": "6 O (2 at 2.14, 2 at 2.18 and 2 at 2.21 Å) [LiO₆ octahedron, angles 85 to 95°]", "Ca": "8 O at 2.33 to 2.97 Å [1 more O at 3.34 Å]", "Pu": "6 O (2 at 1.98 and 4 at 2.00 Å) [PuO₆ octahedron]", "O1": "1 Pu at 2.00 Å, 1 Li at 2.14 Å and 3 Ca (1 at 2.36, 1 at 2.61 and 1 at 2.72 Å)", "O2": "1 Pu at 2.00 Å, 1 Li at 2.18 Å and 3 Ca (1 at 2.36, 1 at 2.52 and 1 at 2.97 Å)", "O3": "1 Pu at 1.98 Å, 1 Li at 2.21 Å and 2 Ca at 2.33 and 2.38 Å"}, "shortest_distances_of_other_pairs_Å": {"Li–Ca": 3.17, "Ca–Pu": 3.25, "Ca–Ca": 3.82, "Li–Pu": 3.96}, "lowest_mixture_of_other_formulas": [{"formula": "Ca3PuO6", "space_group": "R-3", "share_of_atoms": 0.4, "formation_energy_eV_per_atom": -3.146, "structure_is_by_analogy": true}, {"formula": "Ca2PuO5", "space_group": "P2_1/c", "share_of_atoms": 0.32, "formation_energy_eV_per_atom": -3.094, "structure_is_by_analogy": true}, {"formula": "Li5PuO6", "space_group": "C2/m", "share_of_atoms": 0.24, "formation_energy_eV_per_atom": -2.358, "structure_is_from": "Alexandria"}, {"formula": "O2", "space_group": "C2/m", "share_of_atoms": 0.04, "formation_energy_eV_per_atom": -0.028, "structure_is_from": "the Materials Project"}], "energy_above_that_mixture_meV_per_atom": -2}, "structure": {"cell": {"a": 5.534, "b": 5.73, "c": 9.533, "beta": 123.83}, "sites": [["Li", "2a", 0, 0, 0], ["Ca", "4e", 0.2219, 0.0599, 0.743], ["Pu", "2d", 0.5, 0, 0.5], ["O", "4e", 0.1594, 0.1912, 0.4502], ["O", "4e", 0.2474, 0.7163, 0.4339], ["O", "4e", 0.3765, 0.046, 0.2626]], "relaxed_in": "r²SCAN", "before_relaxation": {"source": "a calculated one from the Alexandria database", "space_group": "P2_1/c", "cell": {"a": 5.585, "b": 5.768, "c": 9.7, "beta": 123.31}, "sites": [["Li", "2a", 0, 0, 0], ["Ca", "4e", 0.2174, 0.0578, 0.7412], ["Pu", "2d", 0.5, 0, 0.5], ["O", "4e", 0.1616, 0.1944, 0.4498], ["O", "4e", 0.2405, 0.7195, 0.4285], ["O", "4e", 0.3866, 0.0514, 0.2674]]}}, "notes_on_the_results": {"notes": ["The lowest orders that were compared lie within 1 meV per magnetic atom of each other, so in this method the crystal would order only below about 10 K, if at all, unless other pairs of spins couple more strongly.", "Through its 6 O, Li shares faces with 2 Ca, edges with 4 Ca, and corners with 2 Ca and 6 Pu. Through its 8 O, Ca shares faces with 1 Li and 1 Pu, edges with 2 Li, 4 Ca and 2 Pu, and corners with 1 Li, 6 Ca and 1 Pu. Through its 6 O, Pu shares faces with 2 Ca, edges with 4 Ca, and corners with 6 Li and 2 Ca.", "The magnetic order is undecided, since the lowest states are too close to rank with confidence.", "The gap depends on the order: in r²SCAN and on the same k-points, another state, with opposed spins and no net moment, has a gap that is 0.10 eV wider.", "The band gap runs from the top of the valence bands at the zone-boundary point k = (0.5, 0, 0) in the minority spin to the bottom of the conduction bands at Γ in the other. The least direct gap within one spin lies at the zone-boundary point k = (0.5, 0, 0). r²SCAN puts the filled 5f levels of plutonium too high and the empty ones too low, so the real gap may be much wider than r²SCAN's, as it was by 1.5 to 2 eV in our tests of three dioxides. Here k is in the reciprocal axes of the conventional cell."]}, "run_times": {"relaxation_and_ground_state": ["The learned potential PET-OMat, first guess at the structure, which DFT may not use (20 atoms): 9 s on 4 vCPUs (AMD EPYC).", "r²SCAN single point, 5 runs (20 atoms): from 21 s (36 k-points, light settings) to 58 s (36 k-points, spin-polarised) on 4 vCPUs (Intel Xeon), summing to 3.4 min.", "r²SCAN single point, 19 runs (spin-polarised): from 12 s (20 atoms, 36 k-points, light settings) to 4.5 min (40 atoms, 80 k-points) on 16 vCPUs, summing to 16 min.", "r²SCAN relaxation (20 atoms, 36 k-points, spin-polarised, 10 steps): 41 s on 16 vCPUs (AMD EPYC).", "r²SCAN single point with band energies, 4 runs (20 atoms, spin-polarised): from 34 s (24 k-points, bands at 14 k-points) to 66 s (160 k-points, bands at 91 k-points) on 16 vCPUs (Intel Xeon), summing to 3.5 min.", "r²SCAN+SOC single point with band energies, 2 runs (20 atoms, 24 k-points): 2.0 min (bands at 14 k-points) and 17 min (with a search for the band edges over many further k-points) on 16 vCPUs (Intel Xeon).", "Together these used 11 vCPU-hours."]}}